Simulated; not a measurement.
{"formula": "VCl3", "space_group": "R-3", "property": "relaxed structure and ground state", "method": {"name": "vdW-DF3-opt2", "program": "VASP 6.6.1", "in_general": "The crystal is relaxed with density functional theory in VASP, a plane-wave PAW code, using vdW-DF3-opt2, a nonlocal van der Waals functional, with spin. DFT starts from a learned potential's guess (PET-MAD or PET-OMat) where that lies near the starting structure, and from the starting structure too where the guess goes far. A few collinear magnetic orders are tried wherever a moment survives, and the relaxation keeps the starting symmetry unless such an order lowers it. All this is at 0 K, for perfectly ordered crystals, without zero-point energy, spin–orbit coupling or a Hubbard U. VASP gives the energies, forces and stresses, and our own optimiser moves the atoms and the cell, with the stress corrected for the finite cutoff.", "caveats": ["This functional's exchange is a GGA's, which makes a magnetic insulator's gap far too narrow, or closes it. In our test rev-vdW-DF2 gave NiCl₂ 1.0 eV, where HSE06 gave 4.2.", "The ground state's runs didn't search the filling of the open d or f shell, so a state of lower energy, perhaps with a gap, may have been missed."]}, "notes": ["This functional's exchange is a GGA's, which makes a magnetic insulator's gap far too narrow, or closes it. In our test rev-vdW-DF2 gave NiCl₂ 1.0 eV, where HSE06 gave 4.2."], "values": {"volume_Å3_per_atom": 21.64, "density_g_per_cm3": 3.02, "formation_energy_eV_per_atom": -1.454, "band_gap_eV": 0.0, "magnetic_order": "ferromagnetic", "net_spin_moment_μB_per_formula_unit": 2.0, "largest_atomic_spin_moment_μB": 1.69}, "structure": {"cell": {"a": 5.92, "c": 17.114}, "sites": [["V", "6c", 0, 0, 0.1667], ["Cl", "18f", 0.0002, 0.3458, 0.4206]], "relaxed_in": "vdW-DF3-opt2", "starting_structure": "a measured one from the Crystallography Open Database", "before_relaxation": {"space_group": "R-3", "cell": {"a": 6.012, "c": 17.34}, "sites": [["V", "6c", 0, 0, 0.1667], ["Cl", "18f", 0, 0.3333, 0.422]]}}, "measured": ["Measured at an unlisted temperature: a = 6.012 Å and c = 17.340 Å (Klemm and Krose, Zeitschrift für anorganische und allgemeine Chemie 253, 218, 1947; COD 1536707). Cells that old were often given in kX units, and so may be 0.2% too short. The relaxed volume is 4.3% smaller. In the measured cell, the relaxed fractional coordinates put every atom within 0.08 Å of its measured place."], "notes_on_the_results": {"notes": ["Relaxed VCl₃: space group R-3, 8 atoms in the primitive cell, 21.64 Å³ per atom, 3.02 g/cm³", "Neighbours: V has 6 Cl at 2.37 Å [VCl₆ octahedron]. Cl has 2 V at 2.37 Å (92° apart). The shortest V–V distance is 3.42 Å.", "The strongest bonds, judged by their lengths, form layers, and the shortest contact between those is Cl–Cl at 3.56 Å.", "DFT ends in this structure both from the starting structure and from a learned potential's guess.", "Formation energy: −1.454 eV per atom, from bcc V (space group Im-3m) and Cl₂ molecules.", "Magnetism: ferromagnetic, with a net moment of 2.00 μB per formula unit (μ₀M = 0.269 T). The moments within atomic spheres, whose radii are about 0.4 of each atom's shortest bond and so grow with it, are V 1.69 μB.", "This is the lowest state found from 14 collinear starts. On the structure relaxed from parallel spins, rougher runs with fewer k-points give the states these energies in meV per V, by the share of V–V pairs that are opposed: parallel, 0; none at 3.42 Å, all at 5.70 Å and all at 6.65 Å, +6.3; 1/3 at 3.42 Å, none at 5.70 Å and 1/3 at 6.65 Å, +32; 1/3 at 3.42 Å, none at 5.70 Å and 4/9 at 6.65 Å, +34; all at 3.42 Å, all at 5.70 Å and 1/3 at 6.65 Å, +118. With each relaxed and with the full k-points, the best other state lies 6.1 meV per V higher. The list leaves out further states, from +35 up.", "The V ions lie on a symmetry axis with their d level partly filled. Uniform strains that split it led to no clearly lower state, but no run started from a Jahn–Teller distortion that alternates from ion to ion. So vdW-DF3-opt2 could have missed a gap that needs such a distortion, or an order of the orbitals or charges.", "Band gap (vdW-DF3-opt2): none, so it is a metal. The density of states at the Fermi level, averaged over about 0.1 eV, is 0.91 per eV per atom. Its spin polarisation is 100%, in favour of the majority spin. It is a half-metal: the minority spin has a gap of 3.00 eV, with the Fermi level 1.90 eV above the gap's lower edge."]}, "run_times": {"this_calculation": ["VASP, vdW-DF3-opt2 single point, 12 runs (8 atoms, light settings): from 30 s (3×3×3 k-mesh, spin-polarised) to 2.2 min (4×4×4 k-mesh, spin-polarised) on 16 vCPUs, summing to 16 min.", "VASP, vdW-DF3-opt2 single point, 7 runs (spin-polarised, light settings): from 72 s (16 atoms, 49 k-points) to 10 min (32 atoms, 32 k-points) on 32 vCPUs (AMD EPYC), summing to 24 min.", "The learned potential PET-OMat, finite-difference Hessian to precondition DFT's relaxation, 10 runs: from 8 s (8 atoms) to 20 s (32 atoms) on 4 vCPUs (AMD EPYC), summing to 2.1 min.", "VASP, vdW-DF3-opt2 relaxation, 5 runs (8 atoms, spin-polarised): from 2.8 min (50 k-points, 4 steps) to 12 min (320 k-points, 3 steps) on 16 vCPUs (AMD EPYC), summing to 34 min.", "VASP, vdW-DF3-opt2 relaxation, 5 runs (spin-polarised): from 15 min (16 atoms, 256 k-points, 3 steps) to 1.9 h (32 atoms, 32 k-points, 10 steps) on 32 vCPUs, summing to 5.2 h.", "VASP, vdW-DF3-opt2 single point with band energies (8 atoms, 8×8×8 k-mesh, bands at 222 k-points, spin-polarised): 7.6 min on 16 vCPUs (AMD EPYC).", "Together these used 193 vCPU-hours."]}}